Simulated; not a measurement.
{"material": "amorphous La₅₀Hf₂₈Nb₂₂ oxide", "nominal_atomic_percent": {"Hf": 9.79, "La": 17.48, "Nb": 7.69, "O": 65.03}, "how_its_cells_were_made": "The learned potential PET-MAD-S 1.6 cooled 6 melts of about 102 atoms (starting temperature 4000 to 4500 K) at 88 to 300 K/ps, with its pressure corrected to DFT's, to 45% of their starting temperature, and then to 300 K in a few ps. VASP, in r²SCAN+rVV10 without spin, then relaxed each glass's atoms and volume at 0 K. Springs kept the hot anions from pairing. So fast a quench leaves more disorder than a real glass has, and the composition may really crystallise or unmix.", "cell": "Number 3 of 6. One cell's values scatter about the glass's.", "atoms_in_the_cell": {"Hf": 10, "La": 18, "Nb": 8, "O": 67}, "structure": {"method": "A learned potential's quench, last relaxed in r²SCAN+rVV10 by our DFT code.", "cubic_cell_side_angstrom": 11.573, "positions_angstrom": {"Hf": [[3.47, 5.06, 9.77], [11.54, 1.91, 2.01], [1.69, 3.32, 7.5], [2.57, 6.61, 6.66], [0.35, 11.33, 8.42], [11.56, 8.96, 5.49], [8.78, 9.01, 11.3], [5.47, 11.02, 11.16], [10.35, 10.68, 3.14], [4.62, 10.94, 2.59]], "La": [[6.84, 3.33, 10.13], [10.68, 1.81, 5.53], [0.78, 8.07, 9.44], [3.78, 9.32, 5.27], [7.21, 9.0, 2.94], [3.5, 7.73, 1.27], [8.24, 0.85, 0.79], [9.18, 4.27, 1.85], [10.52, 5.48, 6.93], [11.51, 7.32, 1.65], [11.07, 2.78, 10.0], [7.33, 0.22, 5.61], [3.66, 0.39, 8.44], [8.63, 8.4, 7.69], [1.9, 4.42, 3.5], [5.63, 3.46, 2.87], [4.85, 7.98, 9.08], [1.65, 10.92, 0.14]], "Nb": [[7.95, 3.86, 5.39], [6.1, 6.43, 5.83], [2.53, 1.02, 4.82], [5.24, 2.79, 6.52], [3.43, 2.3, 0.48], [8.95, 11.48, 9.07], [6.5, 6.6, 0.15], [9.44, 6.03, 10.34]], "O": [[5.54, 5.95, 1.56], [5.66, 4.55, 5.46], [3.23, 8.36, 7.52], [6.34, 7.68, 7.26], [6.39, 10.87, 1.53], [10.63, 5.34, 0.05], [1.88, 6.41, 2.38], [9.82, 4.09, 5.03], [1.35, 1.84, 6.11], [8.63, 1.61, 9.87], [1.53, 2.0, 0.52], [5.56, 5.73, 10.24], [3.86, 10.23, 0.81], [10.92, 0.27, 10.07], [9.22, 10.08, 1.41], [6.5, 2.36, 4.84], [3.68, 2.79, 7.61], [4.62, 8.89, 2.99], [3.88, 5.67, 7.96], [11.27, 3.36, 7.56], [0.12, 9.54, 7.43], [8.57, 10.42, 4.14], [5.59, 8.26, 11.46], [1.29, 1.89, 3.58], [1.75, 4.08, 9.42], [5.65, 10.78, 4.36], [7.31, 2.89, 1.35], [2.94, 6.83, 10.44], [6.18, 1.26, 10.94], [10.14, 0.43, 7.6], [6.41, 3.41, 7.77], [7.92, 5.46, 6.48], [4.28, 3.41, 10.76], [7.67, 10.66, 10.66], [4.3, 6.88, 5.39], [2.86, 11.11, 3.62], [9.93, 1.26, 3.16], [5.01, 10.29, 9.38], [1.42, 1.44, 8.62], [6.96, 7.29, 4.52], [11.35, 10.95, 4.93], [7.94, 5.19, 11.45], [0.98, 6.49, 7.82], [4.45, 1.34, 1.8], [10.13, 2.41, 0.61], [0.11, 11.45, 1.78], [9.37, 4.48, 9.3], [1.39, 8.62, 0.5], [8.54, 2.23, 6.23], [3.42, 3.72, 1.8], [7.64, 4.45, 3.61], [1.7, 7.98, 5.28], [7.82, 10.73, 7.76], [11.45, 3.92, 2.55], [7.92, 7.47, 10.08], [3.6, 0.7, 10.87], [1.73, 10.3, 9.47], [5.46, 0.96, 6.9], [2.86, 11.32, 6.26], [11.01, 8.78, 3.43], [7.99, 7.62, 1.13], [3.82, 2.35, 4.75], [10.42, 7.84, 11.16], [9.68, 9.7, 9.45], [10.14, 6.92, 8.76], [10.09, 7.74, 6.0], [1.82, 4.74, 5.95]]}}, "density": {"method": "The volume that VASP's r²SCAN+rVV10 gave after the learned potential's quench.", "known_error": "It was 4% from the measured density (root mean square) in 45 oxide glasses and dense films.", "g_per_cm3": 6.53}, "thermal_conductivity": {"method": "Calculated by the harmonic theory of Allen and Feldman, in r²SCAN+rVV10 without spin, by our plane-wave PAW DFT code. That relaxed the cell's atoms again at its volume, to 0.003 eV/Å, and found its force constants by perturbation theory, at 500 eV and Γ. They were interpolated to 4×4×4 wavevectors, with the long-ranged forces of the Born charges. A mode's diffusivity sums its couplings to the others by the heat flux, and we gave that sum's delta function a Gaussian's standard deviation of 0.93 meV, which is four spacings of the lower half of the modes. The modes have Bose–Einstein statistics, and the structure is frozen at every temperature. Anharmonicity, the long free paths of sound waves, any electrons' heat and a film's interfaces are left out.", "known_error": "It usually reads low, and it failed its check on films. For about 55 bulk oxide glasses at room temperature, it gave a median 0.8 of the measured value, and 0.65 to 1.1 for eight in ten. About a quarter of those were measured as diffusivities, which we multiplied by our own heat capacities. For 19 oxide and nitride films the median was 0.8 too, but that range was 0.5 to 1.6, and it predicted the changes between one laboratory's films no better than assuming none. In–Zn and In–Ga–Zn oxides read 0.45 to 0.75, and no oxide of Hf or Zr could be checked. Other temperatures are nearly unchecked, and the cold values can be much lower still, as Si₃N₄'s was at 100 K.", "cautions": ["Some of these results are doubtful; see the notes after them."], "at_300_k_w_per_m_k": 0.663, "along_x_y_and_z_at_300_k_w_per_m_k": [0.659, 0.678, 0.65], "by_temperature_w_per_m_k": {"100 K": 0.354, "150 K": 0.472, "200 K": 0.558, "250 K": 0.619, "300 K": 0.663, "400 K": 0.716, "500 K": 0.745, "600 K": 0.763}, "notes_on_the_results": {"cautions": ["In this cell, some interpolated modes away from Γ are imaginary, and are left out."]}}, "dielectric_response": {"method": "Perturbation theory in r²SCAN+rVV10 by our DFT code, on a shifted 2×2×2 mesh, with the ions' part from the harmonic modes at Γ. One soft mode can dominate that part in a cell.", "known_error": "These weren't themselves checked against measurements. In 356 oxide cells both constants were a median 2% above those of a method in VASP, whose static constant erred by about 25% against measured oxides. That one was 1.6 to 1.8 times too high for five of nine films with much La or Zr, and only 0.4 to 0.6 of the four highest measured constants, those of Nb₂O₅, SrTa₂O₆, LaLuO₃ and a bismuth borate.", "electronic_dielectric_constant": 4.22, "static_dielectric_constant": 33.4, "mean_born_charges_e": {"Hf": 4.86, "La": 4.24, "Nb": 5.4, "O": -2.51}}, "notes_on_the_results": {"remarks": ["1 of the 6 melts showed Bragg peaks at first, and ended amorphous only when cooled again, faster."]}, "run_times": ["r²SCAN+rVV10 relaxation, perturbation theory with a field and Allen–Feldman sums in our DFT code (103 atoms): 909 s on 16 vCPUs (AMD EPYC)."]}